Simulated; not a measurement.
{"formula": "La6RhIr2", "space_group": "C2/c", "property": "plasma frequency and Fermi velocity", "method": {"name": "r²SCAN", "program": "The DFT code and BoltzTraP2 26.3.1", "known_error": "In our tests on 28 metals, its plasma frequencies missed the measured ones by 13% in the median and were mostly too high, most of all in the magnets Fe and FeSn, at 1.7 and 2.6 times the measured."}, "notes": ["BoltzTraP2 interpolated the bands from 5807 irreducible k-points. The sums over the Fermi surface are at 300 K, without spin–orbit coupling. The plasma frequency is Drude's, unscreened. All electrons are taken to have one mean free path λ, which isn't calculated. Correlations that make electrons heavier are left out."], "values": {"plasma_frequency_eV": 2.04, "rms_fermi_velocity_1e5_m_per_s": 2.65, "resistivity_times_mean_free_path_1e-16_ohm_m2": 33.9, "lowest_plasma_frequency_eV": 1.91, "highest_plasma_frequency_eV": 2.17, "resistivity_times_mean_free_path_along_best_axis_1e-16_ohm_m2": 30.6, "resistivity_times_mean_free_path_along_worst_axis_1e-16_ohm_m2": 37.6}, "structure": {"cell": {"a": 13.502, "b": 12.575, "c": 7.185, "beta": 101.71}, "sites": [["La", "8f", 0.1209, 0.0814, 0.1244], ["La", "8f", 0.1285, 0.2582, 0.617], ["La", "8f", 0.131, 0.4329, 0.1272], ["Rh", "4e", 0, 0.6004, 0.25], ["Ir", "8f", 0.2329, 0.0853, 0.4956]], "relaxed_in": "r²SCAN", "starting_structure": "a calculated one from the Alexandria database"}, "ground_state": {"method": "r²SCAN", "program": "dft", "energy_above_hull_meV_per_atom": 29, "magnetic_order": "none"}, "notes_on_the_results": {"notes": ["The plasma frequency is 2.17 eV at 20° from the normal to the ab plane, 2.01 at 5° from [10−1] and 1.91 along b, with a root mean square of 2.04. On their own k-mesh, these sums have 0.75 states per eV and atom at the Fermi level.", "The resistivity times λ is 30.6 × 10⁻¹⁶ Ω m² at 10° from the normal to the ab plane, 34.2 at 10° from a and 37.6 along b, with a harmonic mean of 33.9."]}, "run_times": {"this_property": ["r²SCAN single point with band energies, 20 runs (18 atoms, 90 k-points): from 31 s (bands at 46 k-points) to 2.8 min (bands at 704 k-points) on 16 vCPUs, summing to 36 min.", "BoltzTraP2, band interpolation and Boltzmann transport, 5 runs (18 atoms): from 2 s (10 bands, 46 irreducible k-points) to 22 s (11 bands, 2,114 irreducible k-points) on 4 vCPUs (Intel Xeon), summing to 32 s.", "BoltzTraP2, band interpolation and Boltzmann transport (18 atoms, 11 bands, 5,807 irreducible k-points): 86 s on 32 vCPUs (Intel Xeon).", "Together these used 10 vCPU-hours."]}}